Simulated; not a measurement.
{"formula": "CeZnF6", "space_group": "R-3", "property": "spin–orbit splittings at the band edges", "method": {"name": "r²SCAN with spin–orbit coupling", "program": "dft", "known_error": "In our tests on 11 semiconductors with no atom heavier than tellurium, r²SCAN's split-off energies were typically 5% under the measured ones (in Carrier and Wei, arXiv:cond-mat/0403409), while its gaps are usually too narrow, and its spin splittings have had only one test against measurement (Sakano et al., arXiv:1205.3005)."}, "notes": ["The bands, and so the gap, were made self-consistent with spin–orbit coupling, with no atom moved.", "The crystal has an inversion, which with time reversal keeps every level twofold, so no band's spins are split.", "Coordinates of k are in the reciprocal axes of the conventional cell.", "The remaining notes are on the crystal's structure and ground state.", "The gap of a halide in r²SCAN is typically 25 to 35% too narrow, by our tests."], "caution": "The crystal's structure or ground state is in some doubt; see the notes after the results.", "values": {"r²SCAN_gap_without_the_coupling_eV": 2.44, "r²SCAN_gap_with_the_coupling_eV": 2.33, "valence_top_at": "zone-boundary point k = (0, 0, 1.5)", "conduction_bottom_at": "near k = (0, 0.43, 1)", "valence_spin_splitting_meV": 0, "valence_spin_splitting_coefficient_α_eV_Å": 0, "conduction_spin_splitting_meV": 0, "conduction_spin_splitting_coefficient_α_eV_Å": 0}, "structure": {"cell": {"a": 5.422, "c": 14.686}, "sites": [["Ce", "3a", 0, 0, 0], ["Zn", "3b", 0, 0, 0.5], ["F", "18f", 0.0157, 0.3868, 0.2471]], "relaxed_in": "r²SCAN", "starting_structure": "a calculated one, made by putting other elements into a structure from the Materials Project or the Crystallography Open Database and relaxing it with the learned potential PET-OMat"}, "ground_state": {"method": "r²SCAN", "program": "dft", "energy_above_hull_meV_per_atom": 37, "magnetic_order": "none"}, "notes_on_the_results": {"notes": ["Without the coupling, neither edge is a threefold level that lies clear of the other bands, so no split-off energy is given.", "The remaining notes are on the crystal's structure and ground state.", "The crystal's relaxation moved far from the starting structure."]}, "run_times": {"this_property": ["r²SCAN+SOC single point with band energies (8 atoms, 98 k-points, with a search for the band edges over many further k-points): 10 s on 16 vCPUs (Intel Xeon)."]}}